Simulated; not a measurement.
{"material": "amorphous Sn₆₆Zn₁₅Ga₁₂Ge₇ oxide", "family": "amorphous oxide semiconductors", "design": {"base": "Sn", "second": "Zn", "second_percent": 15, "third": "Ga", "third_percent": 12, "fourth": "Ge", "fourth_percent": 7}, "nominal_atomic_percent": {"Ga": 4.3, "Ge": 2.51, "O": 64.16, "Sn": 23.66, "Zn": 5.38}, "method": "One cell of this glass, which learned potentials quenched from the melt and DFT then relaxed. One cell's values scatter about the glass's. Springs kept the hot anions from pairing. So fast a quench leaves more disorder than a real glass has, and the composition may really crystallise or unmix. VASP then calculated the cells in r²SCAN+rVV10 at one k-point, without spin. A cell counts as relaxed if no force is over 0.15 eV/Å. A learned potential proposes how the ions follow a strain or a field, and directions in which it slides are pinned. That can leave one cell's modulus a fifth too high. The moduli are Voigt's averages, an upper bound. Neighbours are counted within 1.32 times the cation's usual distance to its three nearest anions, and their means are over the cations. The mean bond length averages each kind of bond's median. The formation energy is from the elements' crystals and molecules, whose runs had their own cutoff and k-meshes, with no correction. The electrons' responses are plain r²SCAN's. ε∞ is from our DFT code, by perturbation theory on a 3×3×3 mesh, with the cells as VASP had relaxed them. The ions' part of κ is VASP's, with Born charges from a finite field at one k-point. The spectrum is VASP's, of independent electrons on a 3×3×3 mesh, with the empty bands raised by HSE06's shift. Tauc's line is fitted where α is 30,000 to 200,000 per cm, and no gap is given where it ends well below the cells' lowest transitions. The index is at 633 nm, from our DFT code's ε∞, with that spectrum's dispersion.", "check_against_measurements": {"summary": "Against measurements on dense films and bulk glasses of oxides and oxynitrides, this method's mean error, and its root-mean-square error in a change, were: density 1% low and 5% (45 cases); Young's modulus 18% low and 21% (29 cases); index 1% high and 3% (34 cases); dielectric constant κ 3% low and 37% (76 cases); Tauc gap 13% low and 23% (31 cases, and 1 with no value). Over amorphous materials of all sorts, they were 1% high and 2% for 50 bond lengths, and 1% high and 13% for 53 coordination numbers. No formation energy or thermal conductivity was compared. Those cases had ε∞ from VASP's finite field at one k-point, so the index and κ with our DFT code's ε∞ haven't been compared with measurements.", "properties": {"density": {"bar": "met", "least_change_taken_as_resolved": "12%"}, "Young's modulus": {"bar": "missed, with an error in a change of 21% (23% among films), against a bar of 11% and 64% for predicting no change", "least_change_taken_as_resolved": "26%"}, "refractive index": {"bar": "missed, with an error in a change of 4.1% among films, against a bar of 3.5% and 19% for predicting no change", "least_change_taken_as_resolved": "7%"}, "dielectric constant κ": {"bar": "missed, with an error in a change of 37% (45% among films), against a bar of 15% and 90% for predicting no change", "least_change_taken_as_resolved": "57%"}, "mean bond length": {"bar": "missed, with an error in a change of 2.7% among films, against a bar of 2% and 22% for predicting no change", "least_change_taken_as_resolved": "4%"}, "mean coordination number": {"bar": "missed, with an error in a change of 13% (15% among films), against a bar of 10% and 69% for predicting no change", "least_change_taken_as_resolved": "17%"}}}, "atoms_in_the_cell": {"Ga": 4, "Ge": 2, "O": 64, "Sn": 24, "Zn": 6}, "density_g_per_cm3": 6.187, "youngs_modulus_gpa": 126.354, "mean_coordination": 5.278, "mean_bond_length_angstrom": 2.024, "formation_energy_ev_per_atom": -1.738, "static_dielectric_constant": 14.175, "refractive_index": 2.092, "bulk_modulus_gpa": 113.196, "shear_modulus_gpa": 48.081, "electronic_dielectric_constant": 4.164, "hse06_gap_between_levels_at_gamma_ev": 2.313, "failures": [], "structure_from_the_learned_potential": {"cubic_cell_side_angstrom": 10.83, "positions_angstrom": {"Ga": [[0.743, 7.144, 1.042], [9.16, 6.445, 3.964], [1.816, 9.044, 7.948], [7.55, 0.344, 3.656]], "Ge": [[4.779, 7.367, 5.424], [4.217, 1.994, 7.391]], "O": [[7.744, 8.793, 6.738], [0.783, 5.296, 7.762], [8.921, 1.53, 6.851], [10.309, 8.423, 1.648], [8.935, 5.904, 5.713], [0.077, 0.139, 2.022], [4.769, 9.17, 4.951], [7.906, 4.014, 7.237], [10.355, 10.262, 5.423], [1.685, 5.604, 5.264], [4.316, 9.287, 1.711], [9.933, 4.905, 3.268], [0.158, 5.952, 10.651], [1.63, 1.107, 4.868], [4.658, 8.162, 9.915], [3.958, 6.208, 6.556], [6.908, 7.614, 0.41], [1.838, 2.83, 10.566], [4.467, 2.635, 1.475], [6.39, 6.721, 5.241], [7.284, 3.475, 4.419], [4.146, 0.434, 6.573], [4.198, 3.93, 4.026], [6.298, 5.93, 8.319], [3.539, 4.874, 8.731], [7.542, 3.969, 1.862], [3.887, 6.91, 3.865], [8.219, 4.996, 10.398], [9.178, 1.54, 4.024], [3.025, 2.962, 6.454], [5.181, 8.153, 7.173], [8.967, 10.462, 8.946], [6.791, 0.559, 5.37], [0.158, 8.685, 9.839], [2.275, 7.359, 8.593], [0.532, 1.112, 7.693], [10.493, 7.683, 4.286], [2.361, 8.951, 6.194], [5.659, 4.297, 10.434], [0.078, 0.897, 10.384], [7.934, 6.837, 2.664], [0.157, 8.258, 7.296], [8.181, 10.178, 0.598], [7.772, 2.051, 9.599], [5.344, 0.073, 0.012], [3.77, 2.045, 9.065], [5.39, 5.349, 2.206], [6.595, 1.602, 2.599], [3.996, 0.842, 3.765], [8.633, 9.668, 3.347], [1.801, 3.306, 2.849], [5.751, 2.837, 7.301], [10.042, 3.494, 8.878], [1.709, 6.502, 2.558], [6.286, 10.032, 2.815], [10.682, 3.409, 5.684], [6.15, 0.142, 8.16], [2.541, 10.293, 9.051], [10.21, 2.894, 1.344], [2.808, 0.483, 0.996], [3.09, 5.193, 0.695], [2.149, 8.327, 0.749], [1.871, 9.392, 3.649], [9.17, 6.294, 8.186]], "Sn": [[9.841, 4.606, 7.113], [10.618, 9.534, 3.501], [3.281, 5.094, 2.632], [6.963, 5.73, 0.985], [7.291, 2.403, 6.089], [7.503, 6.784, 6.921], [7.046, 4.041, 9.069], [3.73, 3.623, 10.505], [5.97, 9.905, 6.55], [9.682, 1.546, 8.801], [7.088, 0.114, 9.85], [4.822, 0.55, 1.951], [10.184, 9.967, 0.241], [5.832, 3.459, 2.87], [1.159, 1.795, 1.33], [3.023, 10.432, 5.033], [8.984, 3.192, 2.939], [2.986, 8.161, 2.582], [0.183, 6.923, 8.883], [7.465, 8.704, 1.954], [4.35, 6.803, 8.572], [3.541, 9.605, 10.656], [10.687, 1.372, 5.749], [2.553, 4.85, 6.92]], "Zn": [[10.034, 4.234, 10.728], [1.86, 1.314, 9.201], [0.732, 4.42, 4.128], [1.063, 7.476, 5.602], [9.488, 9.518, 7.1], [2.944, 2.454, 4.284]]}}, "structure_relaxed_by_dft": {"cubic_cell_side_angstrom": 10.797, "positions_angstrom": {"Ga": [[0.723, 7.092, 1.06], [9.124, 6.43, 3.944], [1.796, 9.032, 7.918], [7.529, 0.339, 3.648]], "Ge": [[4.765, 7.338, 5.405], [4.213, 1.97, 7.396]], "O": [[7.709, 8.759, 6.713], [0.79, 5.287, 7.722], [8.897, 1.543, 6.828], [10.243, 8.374, 1.639], [8.922, 5.879, 5.692], [0.087, 0.128, 2.02], [4.766, 9.137, 4.918], [7.885, 4.013, 7.217], [10.321, 10.228, 5.41], [1.71, 5.566, 5.223], [4.294, 9.254, 1.711], [9.895, 4.896, 3.222], [0.16, 5.918, 10.609], [1.625, 1.098, 4.838], [4.639, 8.111, 9.923], [3.949, 6.173, 6.534], [6.916, 7.598, 0.376], [1.812, 2.851, 10.542], [4.451, 2.643, 1.471], [6.377, 6.676, 5.226], [7.261, 3.49, 4.406], [4.125, 0.42, 6.559], [4.193, 3.922, 4.041], [6.273, 5.91, 8.296], [3.521, 4.851, 8.713], [7.505, 3.947, 1.831], [3.878, 6.884, 3.845], [8.211, 4.982, 10.362], [9.155, 1.538, 4.009], [3.012, 2.929, 6.451], [5.141, 8.138, 7.163], [8.919, 10.43, 8.899], [6.761, 0.567, 5.358], [0.15, 8.682, 9.774], [2.275, 7.344, 8.581], [0.543, 1.096, 7.66], [10.481, 7.645, 4.259], [2.366, 8.914, 6.165], [5.635, 4.307, 10.414], [0.076, 0.896, 10.354], [7.879, 6.808, 2.655], [0.153, 8.214, 7.254], [8.172, 10.158, 0.599], [7.744, 2.062, 9.585], [5.327, 0.074, 0.013], [3.77, 2.039, 9.071], [5.37, 5.351, 2.211], [6.578, 1.605, 2.59], [3.997, 0.85, 3.755], [8.604, 9.62, 3.355], [1.803, 3.29, 2.835], [5.735, 2.84, 7.284], [10.033, 3.476, 8.837], [1.686, 6.463, 2.573], [6.263, 9.999, 2.786], [10.651, 3.399, 5.653], [6.116, 0.159, 8.138], [2.537, 10.275, 9.029], [10.178, 2.872, 1.344], [2.796, 0.491, 1.004], [3.077, 5.213, 0.706], [2.104, 8.316, 0.748], [1.866, 9.366, 3.625], [9.142, 6.283, 8.169]], "Sn": [[9.82, 4.591, 7.088], [10.586, 9.503, 3.499], [3.277, 5.082, 2.644], [6.93, 5.711, 0.965], [7.269, 2.409, 6.066], [7.491, 6.752, 6.903], [7.021, 4.033, 9.048], [3.702, 3.635, 10.48], [5.947, 9.874, 6.531], [9.658, 1.535, 8.772], [7.069, 0.128, 9.823], [4.807, 0.555, 1.94], [10.172, 9.932, 0.257], [5.812, 3.458, 2.864], [1.167, 1.798, 1.341], [3.022, 10.396, 5.006], [8.945, 3.183, 2.916], [2.965, 8.124, 2.566], [0.187, 6.903, 8.855], [7.452, 8.673, 1.937], [4.333, 6.778, 8.549], [3.523, 9.573, 10.626], [10.656, 1.369, 5.723], [2.552, 4.817, 6.892]], "Zn": [[10.027, 4.201, 10.691], [1.855, 1.327, 9.178], [0.719, 4.411, 4.091], [1.075, 7.428, 5.581], [9.456, 9.484, 7.077], [2.941, 2.452, 4.298]]}}, "run_times": ["r²SCAN response to a field in our DFT code, 4 runs (98 to 100 atoms): 28 to 42 s each on one H100."]}